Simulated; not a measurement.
{"step": "H in the O vacancy → the vacancy + H on a nearby anion, in a cell of charge +1", "site": "a vacancy of O", "place": "0.8 Å into the amorphous SiO₂ from interface 3, the second interface of SiO₂ with HfO₂", "stack": "HfO₂/SiO₂ on Si(001)", "series": ["the step H in the O vacancy → the vacancy + H on a nearby anion, in a cell of charge +1, at the O vacancy of amorphous SiO₂ in a stack of HfO₂/SiO₂ on Si(001), by its depth at interface 3, the second interface of SiO₂ with HfO₂"], "model": "The clean cell has 289 atoms and is 10.9 × 10.9 Å in the plane. It repeats 16 Å of Si, 6 Å of amorphous SiO₂, 10 Å of amorphous HfO₂ and 6 Å of amorphous SiO₂, with no vacuum. The cell is a periodic stack of 16 Å of Si(001), at its own r²SCAN lattice in the plane, and 10 Å of amorphous HfO₂, of about 9.5 g/cm³, with 6 Å of amorphous SiO₂ between them on each side. The channel's two faces have 24 Si–O and 4 Si–H bonds, and 2 Si–Si between their own atoms. The film has just enough oxygen to close every shell. The learned potentials NEP89 and PET-MAD melted the film and cooled it over about 160 ps, with restraints that kept the faces' chosen bonds, the layers and a small dipole, and kept it from crystallising. It was chosen from several such quenches for a clean gap and a weak field in the channel, in r²SCAN. r²SCAN made and undid 24 defects in it, to let it settle, and relaxed its atoms and its period. A real interface has many local structures, and this is only one model.", "method": "Plane-wave PAW DFT in our DFT code, with waves that fade out about a cutoff of 510 eV and end at 561, the one k-point (¼, ¼, ¼) and 0.01 eV of Gaussian smearing. A model of springs sketched routes for this step, with its possible partners and the sides from which they meet. A learned potential followed those, and proposed 4 routes. The meta-GGA r²SCAN took a single point at each one's top, and relaxed the ends of the lowest 2, with all atoms free in a fixed lattice. It ran a climbing-image nudged elastic band of five inner images on 2 of them, and the one with about the lowest top is given, with a preference for the named bonds and for low ends. The screened hybrid HSE06 then relaxed that route's ends and band again. The values in the double range-separated hybrid HISS are single points on HSE06's structures. A charge's periodic images are removed by this study's own solution of Komsa and Pasquarello's model for layered dielectrics. A band edge is the bulk's in the same functional, lined up by the potential in its layer. Every functional's start, top and end were solved with a search for lower electronic states. This is one step at one site of one model, and another mechanism can be lower. The energies have no vibrations, tunnelling or temperature.", "known_errors": "Against 10 measured activation energies of H₂'s reaction with dangling bonds and of the H's loss, with zero-point terms, HSE06 was 0.35 eV off on average (16% of their size). That missed our marks, but beat predicting no change between like cases. The others' mean misses were: HISS 0.36 eV (17%), r²SCAN 0.39 eV (18%). At the Si and Ge of a channel, its barriers counted from H₂ in the gas were on average 0.33 eV too low (21%), and its energies to free an H atom 0.48 eV too high (18%). Some of the measured barriers count from H₂ dissolved in the oxide, which could move that first error by 0.1 eV (6%) either way. Those are all in Si, SiGe, SiC or SiO₂, and no other material's, passivant's or step's energy was checked. In 162 cases drawn at random, a wider search from another seed found a top over 0.1 eV lower in r²SCAN for 11, by up to 1.05 eV (65% of its barrier). In 124 cases, VASP's r²SCAN barrier on the same structures differed by 0.01 eV on average (0.9%).", "notes": ["In r²SCAN another route's end, with the products placed otherwise, lies 0.13 eV under this one's, so the barrier from there is that much higher."], "conventions": "The reaction energy is the end's less the start's. Each is this route's own local minimum, with the reactants or the products side by side, and their lowest form can lie well under it. Atoms keep their numbers in the clean stack, but for added ones and the site's own H, which follow those, and z runs across the layers. Each near atom is given in one periodic image, so a bond may cross the cell's edge. An IAO charge is an atom's charge in our DFT code's intrinsic atomic orbitals. This thin cell's gap is wider than the bulk's, so it can hold a carrier on atoms that it would leave in a thick layer.", "bonds_in_HSE06": {"broken": ["Si198–H290"], "formed": ["O157–H290"]}, "barrier_eV": {"HSE06": 1.92, "HISS": 2.15, "r²SCAN": 1.97}, "reverse_barrier_eV": {"HSE06": 0.36, "HISS": 0.42, "r²SCAN": 0.31}, "reaction_energy_eV": {"HSE06": 1.57, "HISS": 1.73, "r²SCAN": 1.66}, "agreement_of_the_functionals": {"spread_of_the_barrier": "0.23 eV, or 12% of HSE06's barrier", "all_give_the_reaction_energy_one_sign": true}, "paths": {"HSE06": {"distance_along_it_angstrom": [0.0, 0.72, 1.41, 1.97, 2.74, 3.35, 3.91], "uncorrected_energy_eV": [0.0, 0.38, 1.91, 1.79, 1.74, 1.63, 1.53], "lengths_angstrom": {"O157–H290": [2.58, 2.01, 1.18, 1.0, 0.97, 0.97, 0.98], "Si198–H290": [1.49, 1.54, 2.09, 2.51, 3.05, 3.62, 4.06], "Hf278–H290": [3.11, 2.92, 2.57, 2.52, 2.63, 2.74, 2.79]}}, "r²SCAN": {"distance_along_it_angstrom": [0.0, 0.65, 1.45, 2.03, 2.67, 3.34, 3.87], "uncorrected_energy_eV": [0.0, 0.28, 1.96, 1.88, 1.84, 1.71, 1.62], "lengths_angstrom": {"O157–H290": [2.58, 2.1, 1.16, 1.01, 0.97, 0.97, 0.98], "Si198–H290": [1.49, 1.52, 2.15, 2.56, 3.03, 3.65, 4.06], "Hf278–H290": [3.08, 2.94, 2.54, 2.52, 2.62, 2.74, 2.79]}}}, "hydrogen's_vibrations_in_r²SCAN": {"moving_atoms_with_all_others_held": ["H290"], "harmonic_modes_per_cm": {"start": [770, 993, 2141], "top": ["587i", 1141, 1276], "end": [705, 1072, 3261]}, "zero_point_energy_to_add_eV": {"barrier": {"H": -0.092, "D": -0.065}, "reverse_barrier": {"H": -0.162, "D": -0.115}, "reaction_energy": {"H": 0.07, "D": 0.05}}}, "rates": {"about": "Estimates as (kT/h) exp(−barrier/kT), with any zero-point term above, and with no entropy or tunnelling. They are for atoms that already lie as at that end, so the supply of a reactant isn't in them. A barrier under 0.15 eV has none, nor has a path with no top between its ends, or an end that is held or that lies over a dip. The isotope ratio is from the harmonic partition functions of the modes above. An error of 0.1 eV is a factor of 18 at 125 °C, and of 6 at 400 °C.", "forward at 125 °C": {"log10_per_second": {"HSE06": -10.2, "HISS": -13.1, "r²SCAN": -10.9}, "spread_in_decades": 2.9, "rate_over_that_with_D_for_every_moving_H": 2.4}, "forward at 400 °C": {"log10_per_second": {"HSE06": -0.5, "HISS": -2.3, "r²SCAN": -0.9}, "spread_in_decades": 1.8, "rate_over_that_with_D_for_every_moving_H": 1.8}, "reverse at 125 °C": {"log10_per_second": {"HSE06": 10.4, "HISS": 9.7}, "spread_in_decades": 0.7, "rate_over_that_with_D_for_every_moving_H": 4.3}, "reverse at 400 °C": {"log10_per_second": {"HSE06": 11.7, "HISS": 11.2}, "spread_in_decades": 0.5, "rate_over_that_with_D_for_every_moving_H": 2.5}}, "electrons_in_HSE06": {"gap of Si, eV": 1.13, "start": {"iao_charges": {"H290": -0.2, "Si198": 1.56, "Hf266": 1.65, "Hf278": 1.57, "O157": -0.85}, "localised orbitals over the valence edge of Si": [{"eV": 2.03, "spin": "both", "filling": 0.0, "largest_shares": {"Hf266": 0.25, "Hf278": 0.15, "H290": 0.13, "O184": 0.1}}]}, "top": {"iao_charges": {"H290": 0.2, "Si198": 1.14, "Hf266": 1.61, "Hf278": 1.58, "O157": -0.81}, "localised orbitals over the valence edge of Si": [{"eV": -1.99, "spin": "both", "filling": 1.0, "largest_shares": {"Si198": 0.26, "H290": 0.24, "O157": 0.11, "O280": 0.07}}, {"eV": 2.03, "spin": "both", "filling": 0.0, "largest_shares": {"Hf266": 0.26, "Hf278": 0.15, "H290": 0.1, "O184": 0.09}}]}, "end": {"iao_charges": {"H290": 0.4, "Si198": 1.06, "Hf266": 1.55, "Hf278": 1.54, "O157": -0.78}, "localised orbitals over the valence edge of Si": [{"eV": -1.57, "spin": "both", "filling": 1.0, "largest_shares": {"Si198": 0.45, "Hf266": 0.12, "O192": 0.08, "O280": 0.08}}, {"eV": 2.06, "spin": "both", "filling": 0.0, "largest_shares": {"Hf266": 0.32, "Hf278": 0.15, "Si198": 0.1, "O184": 0.08}}]}}, "ends_in_HSE06": {"start": [{"atom": "H290", "bonds_angstrom": {"Si198": 1.486}}, {"atom": "Si198", "bonds_angstrom": {"H290": 1.486, "O280": 1.584, "O223": 1.591, "O192": 1.693}, "bond_angles_degrees": [94.9, 108.2, 111.4, 111.7, 114.4, 115.2]}, {"atom": "Hf266", "bonds_angstrom": {"O184": 1.939, "O155": 1.962, "O187": 1.975, "O219": 2.099, "O192": 2.425}}, {"atom": "Hf278", "bonds_angstrom": {"O157": 1.961, "O184": 2.021, "O226": 2.073, "O235": 2.099, "O186": 2.138, "O191": 2.148}}, {"atom": "O157", "bonds_angstrom": {"Si203": 1.623, "Hf278": 1.961}, "bond_angles_degrees": [132.3]}], "end": [{"atom": "H290", "bonds_angstrom": {"O157": 0.979}}, {"atom": "Si198", "bonds_angstrom": {"O280": 1.631, "O223": 1.657, "O192": 1.768}, "bond_angles_degrees": [98.7, 102.0, 112.7]}, {"atom": "Hf266", "bonds_angstrom": {"O184": 1.984, "O155": 2.003, "O187": 2.082, "O219": 2.111, "O192": 2.287}}, {"atom": "Hf278", "bonds_angstrom": {"O226": 1.978, "O184": 1.979, "O235": 2.076, "O186": 2.162, "O191": 2.165, "O157": 2.179}}, {"atom": "O157", "bonds_angstrom": {"H290": 0.979, "Si203": 1.707, "Hf278": 2.179}, "bond_angles_degrees": [114.6, 119.3, 125.5]}]}, "near_atoms_in_HSE06_angstrom": {"start": {"H290": [0.81, 0.15, -0.35], "O157": [-1.61, -0.35, 0.39], "Si198": [2.25, 0.33, -0.67], "Si203": [-1.63, 0.86, 1.47], "O155": [-0.61, 1.99, 0.84], "O209": [1.1, -2.32, -0.07], "Hf278": [-2.02, -0.42, -1.53], "Hf266": [-0.26, 2.51, -1.01], "O184": [-1.85, 1.59, -1.64], "O235": [-0.88, -2.16, -1.83], "O192": [2.09, 1.93, -1.19], "O223": [3.23, 0.31, 0.59], "O113": [-1.28, 0.28, 2.94], "O280": [2.73, -0.68, -1.79], "Si228": [0.83, -2.84, 1.47], "O194": [-0.79, -3.13, 1.42], "O180": [-3.11, 1.45, 1.68], "O226": [-1.45, -0.45, -3.52], "O186": [-4.04, 0.23, -1.3], "O219": [0.1, 2.94, -3.04], "O191": [-3.37, -1.89, -2.32], "Si243": [-2.31, -3.7, 1.57], "O276": [-3.62, -2.75, 1.17], "Hf202": [-2.02, -2.61, -3.74], "Si222": [-4.74, -1.1, -1.94]}, "top, those over 0.1 Å from the start": {"H290": [0.0, 0.0, 0.0], "O157": [-1.11, -0.21, 0.33], "Si198": [1.98, 0.31, -0.61], "Si203": [-1.53, 0.99, 1.45], "O155": [-0.62, 2.22, 0.9], "Hf278": [-1.97, -0.37, -1.6], "O223": [3.11, 0.33, 0.58], "O280": [2.62, -0.67, -1.74], "O180": [-3.11, 1.3, 1.45]}, "end, those over 0.1 Å from the start": {"H290": [-1.36, -1.23, 0.96], "O157": [-1.65, -0.4, 0.53], "Si198": [1.98, 0.36, -0.73], "Si203": [-1.7, 0.96, 1.55], "Hf278": [-1.9, -0.37, -1.64], "Hf266": [-0.1, 2.4, -0.99], "O192": [2.16, 2.07, -1.16], "O223": [3.03, 0.31, 0.55], "O113": [-1.37, 0.32, 2.98], "O194": [-0.87, -2.91, 1.41], "O180": [-3.23, 1.42, 1.66]}}, "other_routes_in_r²SCAN": ["Its top lies 0.09 eV over the given one's."], "run_times": ["r²SCAN relaxation in our DFT code (289 atoms): 156 s on 16 vCPUs (AMD EPYC).", "r²SCAN single point with a search for lower states in our DFT code, 4 runs (289 atoms): 184 to 1,007 s each on 32 vCPUs (AMD EPYC, Intel Xeon).", "sketches of the reaction's routes from a model of springs: 4 s on 2 vCPUs (AMD EPYC).", "searches for saddles and their ends with a learned potential, and not DFT (289 atoms): 33 s on one shared H100.", "r²SCAN single point in our DFT code, 4 runs (289 atoms): 81 to 139 s each on 16 vCPUs (AMD EPYC, Intel Xeon).", "r²SCAN relaxation of a reaction's end in our DFT code, 4 runs (289 atoms): 178 to 579 s each on 16 vCPUs (AMD EPYC, Intel Xeon).", "r²SCAN elastic band in our DFT code, 2 runs (289 atoms): 1,360 to 4,236 s each on 32 vCPUs (Intel Xeon).", "HSE06 relaxation in our DFT code (289 atoms): 481 s on 32 vCPUs (AMD EPYC).", "HSE06 single point with a search for lower states in our DFT code, 4 runs (289 atoms): 74 to 76 s each on one H100.", "HSE06 relaxation of a reaction's end in our DFT code, 2 runs (289 atoms): 24 to 27 s each on one H100.", "HSE06 elastic band in our DFT code (289 atoms): 157 s on one H100.", "HISS single point with a search for lower states in our DFT code, 3 runs (289 atoms): 93 to 102 s each on one H100.", "HISS single point with a search for lower states in our DFT code (289 atoms): 100 s on one H200.", "r²SCAN displacements of hydrogen in our DFT code, 3 runs (289 atoms): 342 to 663 s each on 16 vCPUs (AMD EPYC, AMD EPYC 9755, Intel Xeon)."]}